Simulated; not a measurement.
{"material": "amorphous As₁₀Te₇₈Se₁₂", "family": "selector and phase-change alloys", "design": {"base": "Te", "second": "As", "second_percent": 10, "third": "Se", "third_percent": 12, "fourth": null, "fourth_percent": 0}, "nominal_atomic_percent": {"As": 10.0, "Se": 12.0, "Te": 78.0}, "method": "One cell of this glass. A learned potential (a NEP) made a melt of about 100 atoms at 1400 K. The DFT code then cooled it on r²SCAN+rVV10's own forces, from 1200 to 300 K at 14 K/ps under 0.3 GPa, at Γ, with large-core PAW datasets, a cutoff of 300 eV, a smearing of 0.15 eV, steps of 10 fs and a loose convergence of the electrons. It then relaxed the atoms and the volume at 0 K, with its usual datasets. One cell's values scatter about the glass's. The load was chosen to bring six trial glasses near their measured densities when a learned potential cooled them. So fast a quench leaves more disorder than a real glass has, and the composition may really crystallise or unmix. The DFT code calculated the cells in r²SCAN+rVV10 at Γ, without spin. A cell counts as relaxed if no force is over 0.15 eV/Å. A learned potential proposes how the ions follow a strain or a field, and directions in which it slides are pinned. That can leave one cell's modulus a fifth too high. The moduli are Voigt's averages, an upper bound. Neighbours are counted within 0.4 Å of the sum of their covalent radii but not across four-membered rings, and their means are over the atoms. The mean bond length averages each kind of bond's median. The formation energy is from the elements' crystals, in the same build and at the same cutoff but on their own k-meshes, with no correction. The electrons' responses are plain r²SCAN's. ε∞ and the Born charges are by perturbation theory, on a shifted 2×2×2 mesh. The spectrum is the DFT code's, of independent electrons on a 2×2×2 mesh, with the empty bands raised by HSE06's shift. Tauc's line is fitted where α is 100,000 to 400,000 per cm. The index is at 1550 nm, from that spectrum alone. The index leaves out the defects' absorption, below the Tauc gap or under 0.25 eV in r²SCAN. From that cut up to the foot of the range of Tauc's fit, or to 0.2 eV above the cut if that is higher, ε₂ is capped by a curve of Tauc's form, (1 − cut/E)², which is scaled to meet the spectrum there, so that ε₂ falls to zero with no step. That shape is a choice. The cut, and the share of ε₂ that the cap keeps, are the whole glass's. A nearly gapless cell's index can be a fifth from the others'. In plain r²SCAN this cell's gap is 0.74 eV at Γ, but 0.64 eV on the spectrum's mesh, so a gap at Γ overstates its band gap.", "check_against_measurements": "None of these values has been checked against measurements.", "atoms_in_the_cell": {"As": 10, "Se": 12, "Te": 78}, "density_g_per_cm3": 5.359, "youngs_modulus_gpa": null, "mean_coordination": 2.24, "mean_bond_length_angstrom": 2.708, "formation_energy_ev_per_atom": 0.104, "static_dielectric_constant": 26.7, "refractive_index": 4.159, "tauc_gap_ev": null, "bulk_modulus_gpa": null, "shear_modulus_gpa": null, "electronic_dielectric_constant": 15.004, "hse06_gap_between_levels_at_gamma_ev": 1.067, "failures": [], "structure_relaxed_by_dft": {"cubic_cell_side_angstrom": 15.34, "positions_angstrom": {"As": [[5.95, 4.955, 12.065], [14.796, 8.176, 8.042], [10.643, 4.428, 10.038], [6.429, 1.058, 11.862], [7.496, 0.837, 14.076], [9.911, 0.125, 6.962], [14.834, 13.055, 2.905], [9.366, 4.323, 2.821], [1.056, 13.507, 7.317], [12.367, 14.188, 0.342]], "Se": [[3.28, 11.729, 0.125], [2.259, 12.612, 5.419], [5.546, 14.369, 4.919], [10.745, 14.346, 4.991], [4.198, 2.709, 5.47], [7.232, 3.197, 11.024], [2.218, 9.952, 7.488], [10.469, 2.028, 9.692], [8.704, 0.201, 12.112], [3.824, 9.191, 3.541], [4.032, 14.396, 9.39], [7.793, 2.669, 1.69]], "Te": [[8.338, 3.265, 14.573], [3.877, 3.96, 14.52], [10.819, 2.61, 4.073], [7.508, 8.871, 5.182], [4.483, 10.909, 13.336], [14.93, 10.5, 6.887], [2.908, 3.495, 3.091], [7.514, 4.939, 4.697], [2.655, 5.797, 7.032], [15.219, 7.236, 5.626], [4.746, 0.683, 1.125], [1.167, 2.131, 8.972], [7.38, 6.662, 1.125], [8.628, 11.271, 4.451], [12.441, 11.842, 3.007], [7.208, 6.75, 10.666], [8.495, 12.467, 13.131], [6.356, 15.187, 8.711], [11.053, 7.787, 0.355], [5.919, 12.834, 12.041], [14.377, 8.061, 12.628], [2.748, 0.22, 7.398], [12.754, 5.858, 1.393], [4.615, 6.634, 0.92], [9.484, 6.501, 13.516], [9.35, 0.402, 3.176], [15.002, 13.724, 0.333], [11.826, 10.376, 6.568], [0.214, 4.594, 6.404], [5.616, 7.418, 8.441], [9.945, 9.95, 10.93], [8.247, 3.424, 6.826], [14.389, 14.67, 6.052], [0.146, 4.858, 10.188], [1.711, 8.002, 13.279], [0.603, 1.224, 0.49], [10.01, 13.622, 8.859], [1.511, 4.168, 0.605], [11.849, 5.751, 4.157], [3.3, 15.081, 14.302], [11.792, 11.906, 14.539], [14.542, 0.473, 9.958], [2.953, 10.64, 9.805], [13.069, 9.145, 2.348], [4.907, 11.979, 2.122], [4.298, 3.849, 8.148], [3.573, 6.325, 3.469], [0.843, 1.092, 4.833], [3.263, 2.029, 12.572], [8.34, 9.7, 13.37], [13.365, 5.559, 13.491], [13.777, 2.138, 1.97], [2.966, 7.905, 10.824], [3.61, 4.783, 10.857], [12.479, 12.544, 8.364], [6.315, 1.472, 4.68], [15.297, 12.008, 11.581], [12.316, 0.455, 13.623], [7.076, 13.415, 6.746], [15.197, 9.746, 0.582], [12.057, 1.495, 7.742], [11.125, 7.419, 11.475], [12.154, 8.181, 8.281], [0.786, 14.586, 11.981], [6.104, 10.072, 9.061], [6.87, 9.525, 0.934], [10.729, 8.228, 4.427], [11.814, 2.584, 15.32], [4.907, 9.754, 5.754], [9.06, 10.965, 1.687], [1.0, 10.861, 2.821], [6.572, 13.942, 1.06], [12.573, 12.362, 11.915], [2.302, 14.459, 3.514], [12.94, 4.821, 8.762], [8.835, 9.674, 8.344], [9.954, 5.469, 7.71], [15.337, 3.798, 12.713]]}}, "notes_on_the_results": {"why_null": "Values of tauc_gap_ev that aren't known to be sound are left out. Values of youngs_modulus_gpa, bulk_modulus_gpa and shear_modulus_gpa that aren't known to be sound are left out."}, "run_times": ["melt and quench on a learned NEP in LAMMPS, and an anneal on PET-MAD-S 1.6, of which only 4 hot melts are used here, 6 runs (100 atoms): 815 to 1,705 s each on 4 vCPUs (AMD EPYC, Intel Xeon).", "r²SCAN+rVV10 dynamics in the DFT code, for one of a quench's four stages, 16 runs (100 atoms): 169 to 260 s each on one H100.", "r²SCAN+rVV10 relaxation, 4 runs (100 atoms): 219 to 594 s each on 8 vCPUs (Intel Xeon).", "r²SCAN optical spectrum and HSE06 levels in the DFT code, 4 runs (100 atoms): 185 to 195 s each on 16 vCPUs (AMD EPYC, Intel Xeon).", "r²SCAN+rVV10 elastic constants in the DFT code, with the ions' moves proposed by the learned potential PET-MAD-S 1.6, 4 runs (100 atoms): 253 to 515 s each on 16 vCPUs (AMD EPYC, Intel Xeon).", "r²SCAN response to a field in the DFT code, 2 runs (100 atoms): 25 to 34 s each on one H100.", "r²SCAN+rVV10 force constants in the DFT code, along moves proposed by the learned potential PET-MAD-S 1.6, 2 runs (100 atoms): 380 to 382 s each on 16 vCPUs (Intel Xeon)."]}